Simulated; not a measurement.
{"material": "amorphous Co₇₁Ta₁₈Si₁₁", "nominal_atomic_percent": {"Co": 71.0, "Si": 11.0, "Ta": 18.0}, "how_its_cells_were_made": "The learned potential PET-OMat-S 1.0 cooled 4 melts of about 100 atoms (starting temperature 2100 to 2400 K) at 24 to 26 K/ps, with its pressure corrected to DFT's, to 45% of their starting temperature, and then to 300 K in a few ps. VASP, in r²SCAN at one k-point, with collinear spin from a ferromagnetic start, then relaxed each glass's atoms and volume at 0 K. So fast a quench leaves more disorder than a real glass has, and the composition may really crystallise or unmix.", "cell": "Number 3 of 4. One cell's values scatter about the glass's.", "atoms_in_the_cell": {"Co": 70, "Si": 11, "Ta": 18}, "structure": {"method": "A learned potential's quench, relaxed in r²SCAN by VASP.", "cubic_cell_side_angstrom": 10.62, "positions_angstrom": {"Co": [[4.34, 4.44, 8.07], [6.19, 7.84, 0.02], [3.52, 2.41, 1.66], [5.11, 0.67, 0.78], [2.29, 5.04, 9.53], [3.24, 7.89, 2.72], [0.36, 0.83, 4.54], [2.89, 0.81, 4.74], [8.78, 6.08, 6.98], [7.05, 4.39, 7.84], [1.58, 8.3, 6.86], [6.05, 6.66, 7.88], [9.18, 5.49, 4.79], [0.4, 5.68, 8.04], [1.52, 0.19, 6.65], [7.78, 3.64, 5.46], [9.5, 1.55, 2.62], [8.59, 9.96, 8.39], [10.11, 3.27, 4.48], [7.83, 2.5, 0.94], [1.27, 1.76, 0.79], [2.47, 6.25, 1.0], [1.24, 9.97, 0.04], [8.45, 4.8, 0.79], [8.98, 5.3, 9.24], [3.23, 2.85, 9.76], [2.91, 10.38, 2.1], [2.65, 5.93, 7.32], [10.02, 8.45, 10.07], [8.06, 7.42, 9.1], [6.29, 5.15, 1.54], [8.52, 2.95, 9.36], [5.27, 0.54, 5.78], [8.21, 3.58, 3.09], [5.61, 8.34, 6.03], [7.14, 0.8, 9.93], [4.87, 0.81, 9.02], [4.25, 6.41, 9.61], [7.88, 7.76, 4.8], [6.96, 1.64, 4.42], [9.72, 7.6, 3.22], [10.07, 3.22, 1.02], [10.08, 7.85, 7.83], [10.4, 7.5, 5.47], [7.51, 10.17, 6.06], [1.46, 1.34, 8.89], [10.03, 1.31, 7.79], [4.37, 2.54, 4.39], [0.36, 3.41, 9.48], [8.81, 7.07, 0.92], [3.23, 3.95, 5.67], [0.15, 5.78, 0.02], [7.45, 8.33, 2.34], [9.5, 9.56, 1.54], [9.98, 9.79, 6.33], [7.87, 6.0, 3.01], [9.03, 1.51, 5.61], [6.86, 5.86, 5.75], [4.62, 5.78, 6.0], [5.6, 3.29, 6.31], [5.91, 4.48, 4.14], [1.84, 3.66, 7.7], [2.85, 9.82, 8.59], [4.89, 0.69, 3.16], [1.47, 6.74, 3.61], [4.11, 9.39, 4.22], [3.95, 7.81, 7.78], [3.15, 7.36, 5.25], [5.25, 9.17, 2.07], [4.73, 6.68, 1.42]], "Si": [[4.14, 4.5, 0.59], [3.56, 9.67, 6.41], [7.88, 9.29, 10.51], [3.06, 0.69, 10.46], [0.44, 9.88, 8.49], [6.42, 9.66, 4.16], [7.83, 8.2, 7.0], [6.65, 5.68, 9.9], [1.72, 4.01, 0.94], [0.66, 0.13, 2.3], [1.21, 2.38, 5.96]], "Ta": [[3.6, 1.81, 7.26], [1.68, 7.52, 9.3], [10.55, 5.2, 2.56], [5.77, 2.89, 2.23], [5.52, 7.06, 3.77], [3.78, 8.74, 0.15], [3.35, 4.98, 3.19], [5.88, 3.03, 9.76], [9.65, 3.66, 7.14], [7.2, 1.58, 7.48], [9.67, 0.8, 10.36], [5.98, 9.38, 8.52], [0.92, 8.05, 1.5], [7.3, 0.31, 1.91], [1.46, 9.23, 4.38], [1.08, 5.11, 5.4], [9.06, 9.95, 4.01], [1.6, 2.62, 3.25]]}}, "density": {"method": "The volume that VASP's r²SCAN gave after the learned potential's quench.", "known_error": "Against 31 measured amorphous metals it was 3% high on average, and its root-mean-square error in a change was 9%.", "g_per_cm3": 10.7}}